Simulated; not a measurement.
{"formula": "SrAl2S4", "space_group": "Fddd", "property": "point defect", "of": {"defect": "Si on Al's site", "site": ["Al", "32h", 0.1219, 0.2627, 0.7504]}, "method": {"name": "DD-RSH-CAM supercell at one k-point, with the atoms held where r²SCAN left them after a search in PBEsol, and corrected for its size", "program": "VASP 6.6.1, with our DFT code for the band gap and the permittivities, and pydefect 0.10.1 for the correction", "known_error": "Seventeen donors' levels were 0.19 eV from measured ones on average, but the six deeper than 0.1 eV were 0.4 off and the worst 1.7."}, "notes": ["Only the nearest neighbours are listed, so longer bonds may be left out.", "The remaining notes are on the crystal's structure and ground state.", "The gap in r²SCAN is typically 20 to 30% too narrow, by our tests."], "values": {"host_band_gap_eV": 5.72, "stable_charges": [1, -1, -3], "further_charges_may_be_stable": true, "transition_levels": [{"charges": "+1/-1", "above_valence_band_eV": 4.12, "below_conduction_band_eV": 1.6}, {"charges": "-1/-3", "above_valence_band_eV": 5.32, "below_conduction_band_eV": 0.4}]}, "structure": {"origin_choice": 2, "cell": {"a": 12.174, "b": 20.55, "c": 21.04}, "sites": [["Sr", "8a", 0.125, 0.125, 0.125], ["Sr", "8b", 0.125, 0.125, 0.625], ["Sr", "16g", 0.125, 0.125, 0.3736], ["Al", "32h", 0.084, 0.303, 0.2499], ["Al", "32h", 0.1219, 0.2627, 0.7504], ["S", "32h", 0.0007, 0, 0.9189], ["S", "32h", 0.0009, 0.2503, 0.6693], ["S", "32h", 0.0097, 0.3459, 0.4992], ["S", "32h", 0.014, 0.0747, 0.7507]], "relaxed_in": "r²SCAN", "starting_structure": "a calculated one from the Materials Project"}, "ground_state": {"method": "r²SCAN", "program": "our DFT code", "energy_above_hull_meV_per_atom": 0, "magnetic_order": "none"}, "notes_on_the_results": {"notes": ["Charges from +1 to −3 were calculated, in a supercell of 56 atoms whose images lie 11.9 Å apart. There, at one mean-value k-point, away from Γ, VASP relaxed 22 defect structures with PBEsol, and then, with r²SCAN, the best at each charge that the defect held. A relaxation stops, often at its first step in the second functional, once it is predicted to gain under 4 meV more in the first or 8 meV in the second, and that gain is counted. One that runs out of steps may have up to 50 meV left. The size correction (after Kumagai and Oba) uses a static permittivity of 7.4 to 8.2 by axis. Of two sites it is on the one that is lowest at a charge of +1, by 0.02 eV in PBEsol. Its other charges were started only there, and on another site its levels may differ.", "VASP then ran DD-RSH-CAM on five of the defect's structures and on the perfect cell, with the atoms held. Those are the states that were stable in r²SCAN or might become so, and the hybrid hasn't tested any other charge. The valence-band top is the perfect cell's highest level, moved by r²SCAN's step from its k-point to the true top, and the gap of 5.7 eV is DD-RSH-CAM's by our DFT code. DD-RSH-CAM's share of exact exchange falls from 100% at short range to 24% at long range, which is the inverse of the crystal's electronic permittivity, and is half way between at 0.4 Å.", "As the Fermi level rises through the gap, the defect's charge goes from +1 to −1, then −3. (+1/−1) lies 4.12 eV above the valence-band top and 1.60 eV below the conduction-band bottom. It takes more than one electron at once (negative U), and there the charge 0 lies 0.31 eV higher. (−1/−3) lies 5.32 eV above the valence-band top and 0.40 eV below the conduction-band bottom. It takes more than one electron at once, but there the charge −2 lies 0.04 eV higher, so near that a negative U isn't shown.", "Counting from the valence-band top, the study from r²SCAN's energies, in HSE06's gap of 4.8 eV, has (+1/−1) at 3.53 eV; (−1/−3) at 4.75 eV. That puts (+1/−1) 1.28 eV and (−1/−3) 0.06 eV below HSE06's conduction-band bottom.", "At a charge of +1, it has 4 S at 2.13 to 2.15 Å, where Al had 4 S at 2.24 to 2.27 Å. At a charge of −1, it has 3 S at 2.21 to 2.29 Å, where Al had 4 S at 2.24 to 2.27 Å (of which 1 S is now 4.02 Å away), and lies 1.3 Å off the site, and one S atom has moved 1.2 Å off its site. At a charge of −3, it has 2 S at 2.37 Å and 1 Al at 2.78 Å, where Al had 4 S at 2.24 to 2.27 Å (of which 2 S are now 3.18 to 3.67 Å away), and lies 1.0 Å off the site, and one S atom has moved 1.8 Å away from the defect's site."]}, "run_times": {"this_property": ["Our DFT code, r²SCAN DFPT permittivity and Born charges with their ground state (56 atoms, 2×2×2 k-mesh, further k-points of its own for the field's response): 71 s on 16 vCPUs (AMD EPYC).", "Our DFT code, RPA@r²SCAN dielectric matrix at one q-point with its ground state (56 atoms, 1 k-point, 5,489 empty bands, 100 eV screening cutoff): 5.8 min on 16 vCPUs (AMD EPYC).", "Our DFT code, DD-RSH-CAM single point (56 atoms, 4 k-points): 3.7 min on 32 vCPUs (AMD EPYC).", "Our DFT code, DD-RSH-CAM's screened stand-in single point with band energies (56 atoms, 4 k-points, bands at 1 k-point): 6.2 min on 32 vCPUs (AMD EPYC).", "Our DFT code, r²SCAN single point (56 atoms, 2×2×2 k-mesh): 31 s on 4 vCPUs (AMD EPYC).", "Our DFT code, HSE06 single point with band energies (56 atoms, 4 k-points, bands at 1 k-point): 3.6 min on 32 vCPUs (AMD EPYC).", "Our DFT code, r²SCAN single point with band energies (56 atoms, 3×3×3 k-mesh, bands at 4 k-points): 23 s on 16 vCPUs (AMD EPYC).", "Our DFT code, r²SCAN DFPT Γ-point phonons, permittivity and Born charges with their ground state (56 atoms, 2×2×2 k-mesh, further k-points of its own for the field's response): 3.5 min on 16 vCPUs (AMD EPYC).", "pydefect, finite-size charge corrections, 27 runs: 2 to 3 s each on 4 vCPUs, summing to 58 s.", "Its runs, timed or not, include those on the perfect crystal, and the semilocal search for the defect's structures."]}}